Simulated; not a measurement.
{"formula": "Hf3NbCo8", "space_group": "R3m", "property": "magnetic ground state among collinear orders", "method": {"name": "r²SCAN", "program": "dft", "known_error": "On metals of V to Ni other than oxides and halides in our tests, it told rightly whether a magnet has a net moment or is an antiferromagnet in 82 of 96, made strong magnets' net moments 14% too large on average, and gave moments to 13 of 22 that have no magnetic order. Its competing phases and elements may have used any of our builds. Put on one zero, their energies agreed within 0.13 meV per atom in nine of ten, but about one magnetic run in fifty ended in another state."}, "notes": ["The moments are spins alone, and a site's is that within a sphere whose radius is about 0.4 of its atom's shortest bond.", "A label such as Hf1 counts that element's sites, in the structure's order.", "The values with spin–orbit coupling rest on a further run, with no atom moved and the spins started along c. All the others leave it out.", "The polarisation is averaged over about 0.1 eV.", "Moments that are too large can reverse the polarisation's sign, as they do in iron.", "r²SCAN puts the magnetic metals Cr, Fe and Co too low in energy beside many of their compounds, so one that has been made can seem unstable, most of all where that element is among its competing phases.", "In our tests r²SCAN made most magnetic metals' net moments too large, a few by over half. A weak moment can be several times too large, and even a large one may not be real."], "caution": "Some of these results are doubtful; see the notes after them.", "values": {"magnetic_order": "ferromagnetic", "kind_of_order_is_decided_in_this_method": true, "net_moment_μB_per_formula_unit": 9.25, "magnetisation_T": 0.67, "site_moments_μB": {"Hf1": -0.17, "Hf2": -0.29, "Hf3": -0.24, "Nb": 0.04, "Co1": 1.45, "Co2": 1.33, "Co3": 1.41, "Co4": 1.4}, "spin_polarisation_at_fermi_level_percent": 29, "with_spin_orbit": {"sizes_of_spin_moments_μB": {"Hf": {"from": 0.18, "to": 0.28}, "Co": {"from": 1.31, "to": 1.43}}, "net_spin_moment_μB_per_formula_unit": 9.05}, "without_it_on_the_same_k_points": {"sizes_of_spin_moments_μB": {"Hf": {"from": 0.18, "to": 0.29}, "Co": {"from": 1.31, "to": 1.43}}, "net_spin_moment_μB_per_formula_unit": 9.04}, "list_of_orders": [{"order": "parallel spins", "energy_meV_per_magnetic_atom": 0}, {"order": "spins opposed in all of the Co1–Co3 pairs at 2.42 Å, none of the Co2–Co3 pairs at 2.43 Å, none of the Co2–Co4 pairs at 2.43 Å and none of the Co1–Co4 pairs at 2.43 Å", "energy_meV_per_magnetic_atom": 12.4}, {"order": "spins opposed in none of the Co1–Co3 pairs at 2.42 Å, none of the Co2–Co3 pairs at 2.43 Å, none of the Co2–Co4 pairs at 2.43 Å and all of the Co1–Co4 pairs at 2.43 Å", "energy_meV_per_magnetic_atom": 30}]}, "structure": {"cell": {"a": 4.853, "c": 23.754}, "sites": [["Hf", "3a", 0, 0, 0], ["Hf", "3a", 0, 0, 0.1268], ["Hf", "3a", 0, 0, 0.5051], ["Nb", "3a", 0, 0, 0.6298], ["Co", "3a", 0, 0, 0.3145], ["Co", "3a", 0, 0, 0.8149], ["Co", "9b", 0.1667, 0.8333, 0.8983], ["Co", "9b", 0.1667, 0.8333, 0.3981]], "relaxed_in": "r²SCAN", "starting_structure": "a calculated one from the Alexandria database"}, "ground_state": {"method": "r²SCAN", "program": "dft", "energy_above_hull_meV_per_atom": 46}, "notes_on_the_results": {"notes": ["By their coarse meshes of k-points, the list's energies can be several meV off.", "The opposed moments on Hf are too small to count in the order's name, and over 0.5 μB they would make it ferrimagnetic.", "This is the lowest state found from 21 collinear starts. The list's distances and energies, per Co, are from rougher runs with fewer k-points, on the structure relaxed from parallel spins. With the two compared states relaxed and with the full k-points, the best other state lies 10.5 meV per Co higher. The best other state turns over less often than the simplest orders do, as with two layers up and two down, or unevenly, as with one spin in four. Against parallel spins, the lowest of the simplest lies at +38 meV per Co with the full k-points. The list leaves out further states, from +34 up."]}}